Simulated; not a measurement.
{"film": "amorphous In–Ga oxide (In:Ga = 2:1)", "defect": "one added H", "method": "Plane-wave PAW DFT in VASP 6.6.1, with the potentials In_d, Ga_d_GW, Zn, O and H, at 450 eV, in a periodic amorphous cell of about 72 metal atoms, made self-consistent at the one k-point (¼, ¼, ¼). Each run begins with a rough one in PBEsol, which in a charged cell gives a BRMIX warning, as it starts from neutral atoms. Every run is a single point at a structure that r²SCAN relaxed in our DFT code, in a cell that a learned potential had quenched. A defect's structure is a minimum from a search about one site. It needn't be the lowest there, nor its charge the stable one. The cell has one defect for about 100 O, and a uniform background cancels any charge. Its O are matched to the perfect film's by the least movement, which also names any vacant site, and a distance from the defect is from the nearest of that site and its H. r²SCAN and LAK are meta-GGAs, and HSE06 is a screened hybrid. A quadrupole coupling, as NMR sees it, is C_Q = eQV_zz/h, where V_zz is the largest principal value in size of the electric field gradient at the nucleus, with the atoms at rest and no spin. η is that tensor's asymmetry, from 0 to 1, and near 1 the sign of C_Q means little. Q is 2.85783 for ²H, −25.58 for ¹⁷O, 772 for ¹¹⁵In, 107 for ⁷¹Ga and 122 for ⁶⁷Zn, in mb (Pyykkö, Mol. Phys. 116, 1328, 2018), the last good to 8%. The cores are frozen, so their polarisation is left out. The atoms described are any H, any hydroxyl's O, the nearest metal to any H on metal and, where electrons are trapped, the nearby metal or pair of metals whose spheres gain most s electrons in r²SCAN. Beside an H, those must also match the metals that hold the electrons in our DFT code. If that leaves no O or no metal, the most changed one is added, which is that within 4 Å whose 1s level the defect moves most, up or down. In, Ga and Zn count as bonded to O within 2.65, 2.35 and 2.5 Å, and to H within 2.45, 2.2 and 2.25, and H to O within 1.3.", "film's_making": "The film is modelled by 8 cubic, periodic and stoichiometric cells of 180 atoms, with no surface and no hydrogen of their own. A learned potential cooled each from a melt, at 10 K/ps from 1,900 to 700 K, at no pressure. r²SCAN relaxed the cells to zero pressure, though a cube keeps a shear stress of about 1 GPa, and aged them: it put a vacancy (neutral, and +2) or a proton at each O, or a hydride beside each metal atom, relaxed, undid that and relaxed again, and kept any form that was over 0.04 eV lower with no O–O or metal–metal bond. A wider search can still find lower ones. A sputtered or ALD film isn't made so, and its structure may differ.", "known_errors": "Against PySCF's r²SCAN with all electrons in 11 small molecules, the gradients at In, Ga and Zn were on average 10 to 12% too small with the usual potentials, and 2 to 4% with semicore ones, which free the next s and p shells. With either they were about 4% too small at O, and 3% too large at H. In four cells of amorphous InGaZnO₄, semicore potentials raised In's by 10%, Ga's by 9% and Zn's by 4%. No value here is corrected for that. In five defects' cells with the usual potentials, a cutoff of 600 eV or four k-points moved an element's in r²SCAN by under 1% on average. No larger cell was tried, and no second code has repeated a film.", "lab_check": "Against seven measured couplings of Zn, Ga and O in crystalline oxides and hydroxides, r²SCAN's median miss was 20%, which misses our bar of 15%, LAK's 20% and HSE06's 18%. r²SCAN's were 20 to 26% too small at three Ga, 43% at the one Zn, and up to 17% too large at three O. With semicore potentials, which we tried afterwards, its median miss was 18%. We found none at In or H, or in a film.", "series": "Quadrupole couplings: added H atoms in amorphous In–Ga oxide (In:Ga = 2:1)", "cell": {"name": "cell 3, site 124", "atoms_with_no_defect": "In48 Ga24 O108", "side_Å": 13.19, "film's_density_g/cm³": 6.44}, "charge": "+1", "hydrogen_is": "a hydroxyl", "atoms_within_4_Å_of_the_defect_or_described_below,_by_their_numbers_in_this_cell,_xyz_in_Å": "H 180: 0.00 0.00 0.00; O 173: -0.44 -0.72 -0.58; O 124: 0.33 1.20 0.91; O 100: 0.99 -1.29 1.81; In 3: -1.28 0.62 -2.11; In 11: -1.06 -1.91 1.45; In 17: 0.88 -1.81 -1.91; Ga 49: 0.61 0.50 2.68; O 77: 3.10 0.07 -0.21; In 29: -0.81 2.91 0.74; O 88: -2.00 2.24 -0.92; Ga 51: 2.72 -1.45 0.80; In 24: 2.43 1.92 0.74; O 106: -1.22 -0.30 2.95; O 160: 0.49 1.59 -2.76; O 150: 1.93 -2.72 -0.30; O 115: -3.02 -1.14 1.08; O 139: -0.50 -0.88 -3.46; O 132: -3.25 -0.33 -1.81; O 111: 2.55 1.06 2.60; O 147: 2.22 -0.56 -3.02; O 163: 1.19 3.68 0.24; O 98: -0.89 -3.79 0.43; In 34: -3.09 0.48 2.45", "nuclei": [{"nucleus": "²H of atom 180", "is": "a hydroxyl's H", "neighbours_(and_how_many_O_each_metal_has)": "nearest O at 1.020 and 1.54 Å; its O has In at 2.17 Å (6 O), In at 2.20 Å (6 O), In at 2.44 Å (6 O)", "C_Q_MHz": {"r²SCAN": 0.151, "LAK": 0.147, "HSE06": 0.151}, "η": {"r²SCAN": 0.08, "LAK": 0.08, "HSE06": 0.07}}, {"nucleus": "¹⁷O of atom 173", "is": "a hydroxyl's O", "neighbours_(and_how_many_O_each_metal_has)": "In at 2.17 Å (6 O), In at 2.20 Å (6 O), In at 2.44 Å (6 O); H at 1.020 Å", "from_the_defect_Å": 1.02, "in_the_perfect_film": "In at 2.09 Å (6 O), In at 2.12 Å (6 O), In at 2.16 Å (6 O)", "moved_from_there_Å": 0.52, "in_the_perfect_film_in_r²SCAN": {"C_Q_MHz": 4.65, "η": 0.54}, "C_Q_MHz": {"r²SCAN": -3.18, "LAK": -3.43, "HSE06": -3.18}, "η": {"r²SCAN": 0.41, "LAK": 0.33, "HSE06": 0.44}}, {"nucleus": "¹¹⁵In of atom 11", "is": "the most changed metal within 4 Å", "neighbours": "O at 2.14, 2.14, 2.15, 2.17, 2.21 and 2.44 Å; nearest metal Ga at 3.18 Å", "from_the_defect_Å": 2.62, "in_the_perfect_film": "O at 2.16, 2.17, 2.18, 2.21, 2.23 and 2.24 Å; nearest metal Ga at 3.17 Å", "moved_from_there_Å": 0.16, "in_the_perfect_film_in_r²SCAN": {"C_Q_MHz": -63, "η": 0.45}, "C_Q_MHz": {"r²SCAN": 132, "LAK": 131, "HSE06": 139}, "η": {"r²SCAN": 0.36, "LAK": 0.35, "HSE06": 0.36}}], "other_atoms_within_4_Å": {"columns": "the atom (and its neighbours), its distance from the defect in Å, C_Q in MHz in the perfect film in r²SCAN, the same here in r²SCAN, LAK and HSE06, and η here in r²SCAN", "rows": ["O 124 (In2Ga) 1.54 3.58 -2.22 2.09 -2.35 0.98", "O 100 (In2Ga2) 2.43 -2.11 -2.27 -2.21 -2.33 0.43", "In 3 (6 O) 2.55 181 111 110 118 0.77", "In 17 (6 O) 2.77 -121 35 37 37 0.56", "Ga 49 (6 O) 2.79 -10.5 8.5 8.5 8.7 0.88", "O 77 (In3Ga) 3.11 4.19 4.22 3.94 4.45 0.84", "In 29 (5 O) 3.11 -356 -323 -321 -341 0.79", "O 88 (In2Ga) 3.14 3.76 3.89 3.54 4.15 0.49", "Ga 51 (5 O) 3.18 15.4 16.2 16.4 16.8 0.46", "In 24 (6 O) 3.18 -188 -205 -203 -217 0.12", "O 106 (In3Ga) 3.21 2.22 1.96 1.87 2.04 0.60", "O 160 (In3) 3.23 5.53 5.48 5.06 5.77 0.59", "O 150 (In3Ga) 3.35 3.52 3.77 3.60 3.86 0.26", "O 115 (In2Ga) 3.40 4.52 4.81 4.36 5.10 0.25", "O 139 (In3Ga) 3.61 2.85 -2.41 2.32 -2.49 1.00", "O 132 (In2Ga) 3.74 5.13 5.12 4.80 5.31 0.60", "O 111 (In3Ga) 3.79 4.20 4.28 3.98 4.50 0.19", "O 147 (In3Ga) 3.79 -1.91 -1.80 -1.74 -1.85 0.90", "O 163 (In4) 3.87 -2.96 -2.80 -2.67 -2.89 0.36", "O 98 (In4) 3.92 -2.50 2.22 2.18 2.25 0.58", "In 34 (6 O, was 5 O) 3.97 341 323 319 338 0.75"]}, "run_times": ["r²SCAN ground state, with core levels and field gradients, in VASP, 2 runs (180 to 181 atoms): 1,087 to 1,109 s each on 16 vCPUs (AMD EPYC).", "LAK ground state, with core levels and field gradients, in VASP (181 atoms): 911 s on 16 vCPUs (AMD EPYC).", "HSE06 ground state, with core levels and field gradients, in VASP (181 atoms): 3,675 s on 16 vCPUs (Intel Xeon)."]}